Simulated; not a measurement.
{"formula": "Y2GaSnGe", "space_group": "Pmmn", "property": "Mössbauer parameters", "of": {"nucleus": "119Sn"}, "method": {"name": "r²SCAN", "program": "dft", "known_error": "In our tests its isomer shifts missed 27 measured ones by 0.12 mm/s on average, and its splittings were typically a quarter off, and too large for tin(II)."}, "notes": ["The parameters are for atoms at rest. Velocities are for the γ ray of 23.87 keV. The splitting has the sign of eQVzz, for the excited level's tabulated quadrupole moment Q of −132 mb (Stone, IAEA, INDC(NDS)-0833, 2021).", "The isomer shift is against CaSnO₃ or SnO₂, from the density at the nucleus by a straight line that is fitted to the measured shifts of 27 sites. How well it ranks similar crystals hasn't been tested.", "Spin–orbit coupling is left out, which can move the gradients at and beside Sn. In our tests it moved some heavy elements' by next to nothing, and Bi's in Bi₂Se₃ by over half."], "values": {"sites": {"Sn": {"isomer_shift_mm_per_s": 1.99, "quadrupole_splitting_mm_per_s": 1.82, "Vzz_1e21_V_per_m2": -20.1, "asymmetry": 0.74, "Vzz_axis": "along b"}}}, "structure": {"origin_choice": 2, "cell": {"a": 4.236, "b": 8.656, "c": 6.337}, "sites": [["Y", "4e", 0.25, 0.5325, 0.2468], ["Ga", "2a", 0.25, 0.25, 0.5523], ["Sn", "2b", 0.25, 0.75, 0.7276], ["Ge", "2a", 0.25, 0.25, 0.9445]], "relaxed_in": "r²SCAN", "starting_structure": "a calculated one from the Alexandria database"}, "ground_state": {"method": "r²SCAN", "program": "dft", "energy_above_hull_meV_per_atom": 69, "magnetic_order": "none"}, "notes_on_the_results": {"notes": ["By Löwdin's projections, Sn's valence shell holds 1.31 s and 2.70 p electrons, of which the p orbital along the axis of Vzz holds 1.12 electrons, and the two across it 0.79 each on average. These counts move charge from anions to cations, so they compare only between sites with like neighbours, and to about 0.03 electron. In our tests such counts followed large changes of a gradient, but not always those of about 10%. In a few test crystals an s electron was worth about +3.6 mm/s of shift, and a p electron −0.4."]}, "run_times": {"this_property": ["r²SCAN single point with electric field gradients, 2 runs (10 atoms): 14 s (864 k-points) and 25 s (1,760 k-points) on 16 vCPUs (AMD EPYC).", "r²SCAN single point (10 atoms, 360 k-points): 33 s on 4 vCPUs (AMD EPYC).", "Together these used 13 vCPU-minutes."]}}